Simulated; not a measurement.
{"formula": "NiAu14In", "space_group": "Amm2", "property": "electric field gradients and quadrupole couplings", "method": {"name": "r²SCAN", "program": "dft", "known_error": "In our tests on 74 crystals, 83 quadrupole couplings of various elements lay typically 10% from the measured ones, and within 25% four times in five, though small ones can be far off."}, "notes": ["Spin–orbit coupling is left out, which can move the gradients at and beside Au and In. In our tests it moved some heavy elements' by next to nothing, and Bi's in Bi₂Se₃ by over half."], "caution": "Some of these results are doubtful; see the notes after them.", "values": {"sites": null}, "structure": {"cell": {"a": 9.579, "b": 5.749, "c": 10.063}, "sites": [["Ni", "2a", 0, 0, 0], ["Au", "2b", 0.5, 0, 0.1624], ["Au", "2b", 0.5, 0, 0.6632], ["Au", "4c", 0.2442, 0, 0.8323], ["Au", "4c", 0.253, 0, 0.3297], ["Au", "4d", 0, 0.2479, 0.2499], ["Au", "4e", 0.5, 0.2491, 0.9144], ["Au", "8f", 0.2426, 0.2466, 0.0788], ["In", "2a", 0, 0, 0.4978]], "relaxed_in": "r²SCAN", "starting_structure": "a calculated one from the Alexandria database"}, "ground_state": {"method": "r²SCAN", "program": "dft", "energy_above_hull_meV_per_atom": 29, "magnetic_order": "none"}, "notes_on_the_results": {"notes": ["The gradients are for atoms at rest. Vzz is the tensor's principal value of largest size, in 10²¹ V/m², and η its asymmetry. C_Q is the size of eQVzz/h, for ¹⁹⁷Au, which has spin 3/2 and Q = +547 mb (Stone, IAEA, INDC(NDS)-0833, 2021). A site's number counts its element's sites in the structure's order. None is given as a value, since a gradient at Au didn't settle.", "At Au1, Vzz = +4.27 along a and η = 0.19, so ¹⁹⁷Au has C_Q = 56.5 MHz and its NQR line at 28.4 MHz. A coarser mesh of k-points changes it by 10%.", "At Au2, Vzz = +4.29 along a and η = 0.33, so ¹⁹⁷Au has C_Q = 56.8 MHz and its NQR line at 28.9 MHz. A coarser mesh of k-points changes it by 11%.", "The gradient at Au3 didn't settle, since its Vzz of about +1.67 changes by 0.52 on a coarser mesh of k-points.", "At Au4, Vzz = +5.69 along its bonds to Au and In and η = 0.08, so ¹⁹⁷Au has C_Q = 75.2 MHz and its NQR line at 37.6 MHz. A coarser mesh of k-points changes it by 9%.", "At Au5, Vzz = +10.5 towards a neighbouring In and η = 0.05, so ¹⁹⁷Au has C_Q = 138 MHz and its NQR line at 69.3 MHz.", "At Au6, Vzz = +2.43 along a and η = 0.83, so ¹⁹⁷Au has C_Q = 32.1 MHz and its NQR line at 17.8 MHz. A coarser mesh of k-points changes it by 22%.", "At Au7, Vzz = +5.68 along its bonds to Au and In and η = 0.15, so ¹⁹⁷Au has C_Q = 75.1 MHz and its NQR line at 37.7 MHz. A coarser mesh of k-points changes it by 10%.", "By Löwdin's projections, Au4's d orbitals hold 9.76 electrons, and dxy + dx²−y² − (dxz + dyz)/2 − dz² is +0.01, with z along the axis of Vzz; Au5's d orbitals hold 9.73 electrons, and dxy + dx²−y² − (dxz + dyz)/2 − dz² is +0.04, with z along the axis of Vzz; Au7's d orbitals hold 9.75 electrons, and dxy + dx²−y² − (dxz + dyz)/2 − dz² is +0.02, with z along the axis of Vzz. These counts move charge from anions to cations, so they compare only between sites with like neighbours, and to about 0.03 electron. A positive imbalance makes Vzz more positive, but uneven p orbitals, which aren't counted, often outweigh it.", "Vzz at other sites: Ni +2.49, In −3.36.", "At another element's site that isn't called unsure, a coarser mesh of k-points may change the gradient by up to a quarter, or by 0.04 × 10²¹ V/m² where it is small."]}, "run_times": {"this_property": ["r²SCAN single point with electric field gradients, 2 runs (16 atoms, 800 eV cutoff): 1.8 min (400 k-points) and 4.6 min (847 k-points) on 16 vCPUs (Intel Xeon).", "r²SCAN single point (16 atoms, 768 k-points): 2.8 min on 16 vCPUs (Intel Xeon).", "Together these used 2.5 vCPU-hours."]}}